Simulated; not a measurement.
{"formula": "Rh2GaB2", "space_group": "I4/mmm", "property": "relaxed structure and formation energy", "method": {"name": "r²SCAN", "program": "dft", "known_error": "On alloys and other crystals with few anions or none in our tests, it missed measured formation enthalpies by 0.05 eV per atom and volumes by 1.5% on average. Its competing phases and elements may have used any of our builds. Put on one zero, their energies agreed within 0.13 meV per atom in nine of ten, but about one magnetic run in fifty ended in another state."}, "notes": ["A learned potential took the relaxation's first steps, and DFT finished it. No distortion of lower symmetry was looked for, except any that an order of spins or orbitals brings, so the crystal may be unstable against one.", "The hull is built from a list of measured and predicted phases of these elements, in the same method. Most of those were relaxed by a learned potential and then loosely by DFT, which in a few left the potential's cell as it was.", "In our tests the cohesive energies of 22 transition metals missed by 0.4 eV per atom on average, and a compound carries its elements' errors in proportion.", "The states at the Fermi level are averaged over about 0.1 eV.", "Our list of phases has no other structure of this formula, so none was compared."], "structure": {"cell": {"a": 3.011, "c": 12.215}, "sites": [["Rh", "4e", 0, 0, 0.3758], ["Ga", "2a", 0, 0, 0], ["B", "4d", 0, 0.5, 0.25]], "relaxed_in": "r²SCAN", "before_relaxation": {"source": "a calculated one from the Alexandria database", "space_group": "I4/mmm", "cell": {"a": 3.031, "c": 12.329}, "sites": [["Rh", "4e", 0, 0, 0.3752], ["Ga", "2a", 0, 0, 0], ["B", "4d", 0, 0.5, 0.25]]}}, "values": {"formation_energy_eV_per_atom": -0.368, "energy_above_hull_meV_per_atom": 97, "cohesive_energy_eV_per_atom": 5.59, "band_gap_eV": 0.0, "states_at_fermi_level_per_eV_per_atom": 0.31, "unenhanced_sommerfeld_coefficient_mJ_per_K2_per_mol_of_atoms": 0.74, "density_g_per_cm3": 8.91, "volume_Å3_per_atom": 11.08, "magnetic_order": "none", "dimensions_of_bonding": 3, "is_polar": false, "nearest_neighbours_Å": {"B–B": 2.13, "Rh–B": 2.15, "Rh–Ga": 2.61}, "neighbours": {"Rh": "4 B at 2.15 Å, 4 Ga at 2.61 Å and 5 Rh (4 at 3.01 and 1 at 3.03 Å)", "Ga": "8 Rh at 2.61 Å and 4 Ga at 3.01 Å", "B": "4 B at 2.13 Å and 4 Rh at 2.15 Å"}, "lowest_mixture_of_other_formulas": [{"formula": "RhB", "space_group": "P6_3/mmc", "share_of_atoms": 0.4, "formation_energy_eV_per_atom": -0.435, "structure_is_from": "the Materials Project"}, {"formula": "RhGa", "space_group": "Pm-3m", "share_of_atoms": 0.4, "formation_energy_eV_per_atom": -0.727, "structure_is_from": "the Materials Project"}, {"formula": "B", "share_of_atoms": 0.2}], "energy_above_that_mixture_meV_per_atom": 97}, "notes_on_the_results": {"notes": ["The formation energy is relative to fcc Rh, α-Ga and α-rhombohedral B.", "No lower state came from starting with parallel spins."]}, "run_times": {"relaxation_and_ground_state": ["The learned potential PET-MAD, first guess at the structure, which DFT may not use (5 atoms): 15 s on 4 vCPUs (AMD EPYC).", "r²SCAN single point, 5 runs (5 atoms): from 5 s (512 k-points, light settings) to 9 s (1,600 k-points) on 4 vCPUs (Intel Xeon), summing to 38 s.", "r²SCAN relaxation, 2 runs (5 atoms): 14 s (675 k-points, 6 steps) and 16 s (1,600 k-points, 4 steps) on 4 vCPUs (Intel Xeon).", "r²SCAN single point with band energies (5 atoms, 800 k-points, bands at 346 k-points): 16 s on 4 vCPUs (Intel Xeon).", "Together these used 6.6 vCPU-minutes."]}}